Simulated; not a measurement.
{"material": "amorphous SiO₂/largely crystalline HfO₂ with an oxide layer of 75% Na and 25% Ti", "family": "dipole layers between amorphous silica and largely crystalline hafnia", "design": {"dopant": "Ti", "codopant": "Na", "share": 75}, "added_cations_1e14_per_cm2": {"Na": 5.44, "Ti": 1.81}, "method": "Learned potentials made this structure. NEP89 quenched the two films, and PET-MAD relaxed them, and then, with every mass set to 25 u, melted the middle of the stack at 5000 K, held it at 3200 K for 4.5 ps, cooled it to 1400 K in 9 ps and then to 100 K, and relaxed it. r²SCAN at 500 eV (PAW, Γ point, dipole correction) then relaxed it for up to 12 steps, towards 0.12 eV/Å. Atoms tagged 0 stayed where the potentials put them, and those tagged 2 moved as one body. The undoped stacks' and crystalline oxides' values were calculated beforehand in the DFT code, with the same PAW files. A threshold shift is the vacuum step of a blank, which is the same stack with a layer of HfO₂, less this stack's.", "check_against_measurements": "This method missed its check: for six elements, differences between mean shifts were 0.32 V off, where 0.25 was allowed and predicting no change gives 0.44. That supports a large change's direction, and not its size. The other quantities are unchecked. No measured shift was compared for Na. Measured with Ti alone, in other stacks: about +0.25 V for 1 nm of its oxide (Maeng et al., Applied Physics Letters 96, 082905, 2010).", "limits": "There is no silicon channel, gate metal or fixed charge, and the layer was put at the interface by hand. The potentials have no explicit long-range electrostatics. PET-MAD's energies favour large dipoles more than r²SCAN's do, so it probably exaggerates differences between layers. The slab's free faces can set its gap. The melt's height is fixed by an assumed volume for each oxide, which the added thickness mostly repeats.", "note": "This is one small glass. Its step scatters from glass to glass by 0.6 to 1.2 V, depending on the layer, so only the mean of many is a prediction. A state's shares are as the DFT code divides it among the atoms, and another division would give other shares.", "zero_of_the_shifts": "The blank only adds HfO₂ to HfO₂, which should shift nothing, yet its vacuum step lies 0.26 ± 0.05 V from that of the stack with no layer, for an unknown cause. So the zero of these shifts is unsure by about that much, and those from the blank were mostly more negative than the measured ones.", "threshold_shift_of_all_cells_V": {"mean": -1.309, "standard_error": 0.075, "cells": 128, "mean_from_the_stack_with_no_layer": -1.045}, "r2SCAN": {"vacuum_step_hafnia_less_silica_eV": -0.159, "slab_gap_eV": 3.99, "highest_filled_state_shares": {"O": 0.95, "Si": 0.0, "Hf": 0.05, "Ti": 0.0, "Na": 0.0}, "lowest_empty_state_shares": {"O": 0.2, "Si": 0.0, "Hf": 0.06, "Ti": 0.74, "Na": 0.0}, "threshold_shift_V": -1.366, "largest_force_left_eV_per_angstrom": 0.108, "dopants": {"Na": {"effective_coordination_number": 4.18, "oxygen_bond_angstrom": 2.402, "share_of_its_oxygens_on_Si": 0.5, "share_of_its_oxygens_on_Hf": 0.5}, "Ti": {"effective_coordination_number": 3.97, "oxygen_bond_angstrom": 1.834, "share_of_its_oxygens_on_Si": 0.22, "share_of_its_oxygens_on_Hf": 0.56}}, "Si_O_Si_bridges": 45, "oxygens_on_one_Si": 6, "O_O_bonds": 0}, "structure_from_the_learned_potentials": {"cell_angstrom": [10.5, 10.5, 28.0], "elements": "O Si Si O O O Si O O O O Si O Si Si O Si Si O O O Si Si O O O O O O O O O Si O O O Si Si O O O Si O O O O Si O Si O Si O O O O Si O O Si Si O O Si Si O O Si O Si O O O Hf O O Hf O O Hf O O O Hf Hf Hf O O Hf O O Hf O O Hf O O O Hf O O O O O O Hf Hf O O O O O O O O O O O Hf Hf O O O O O O Hf Hf O O Hf O O Hf Hf Hf O O O O Hf O Hf Hf Hf Ti Na Na O Na O Na O Na O O Na O O Ti", "tags": "110111100111101011111011101101111001010000000011000001100111110010010000122122112221122122111222111111122111211212221221112122122211222221111221111111111111111", "positions_angstrom": [[1.569, 2.676, 9.582], [1.72, 8.006, 9.208], [0.545, 3.571, 8.686], [0.698, 2.509, 12.104], [10.103, 4.286, 9.853], [7.058, 4.261, 14.296], [5.606, 2.367, 11.634], [4.433, 6.752, 5.099], [5.133, 9.379, 5.595], [8.576, 9.571, 10.48], [4.828, 5.45, 9.361], [8.653, 4.95, 10.279], [8.828, 10.354, 13.088], [8.955, 9.348, 6.735], [5.514, 9.87, 11.802], [5.259, 4.156, 5.155], [0.384, 7.646, 11.818], [8.378, 9.227, 12.071], [1.449, 8.844, 12.301], [5.39, 2.038, 10.008], [8.392, 5.021, 11.877], [8.358, 6.497, 7.989], [2.597, 9.593, 11.416], [9.33, 3.468, 13.649], [4.512, 3.356, 12.208], [4.256, 7.725, 7.536], [8.728, 6.424, 9.565], [0.951, 6.241, 12.343], [6.817, 6.023, 7.913], [5.494, 0.89, 12.356], [9.359, 7.921, 12.289], [6.756, 8.948, 12.301], [5.988, 0.719, 9.228], [9.848, 2.943, 7.712], [9.446, 10.3, 7.949], [4.009, 9.307, 12.156], [4.066, 5.213, 5.533], [1.008, 1.668, 10.786], [5.896, 3.523, 7.565], [5.955, 1.586, 5.64], [10.474, 4.151, 5.422], [6.244, 3.152, 6.019], [1.408, 8.662, 7.772], [2.59, 8.597, 5.532], [10.284, 9.016, 5.81], [8.441, 7.936, 7.309], [7.909, 3.856, 12.964], [10.188, 1.031, 10.128], [6.064, 0.06, 6.253], [7.864, 3.404, 5.833], [1.165, 8.214, 6.239], [2.559, 4.74, 5.085], [1.379, 4.453, 7.588], [7.582, 1.048, 9.152], [2.2, 0.656, 11.237], [1.242, 4.994, 6.037], [0.971, 6.608, 6.068], [2.494, 6.556, 9.126], [0.297, 2.763, 13.672], [8.954, 0.236, 9.434], [5.637, 9.952, 10.18], [7.304, 4.236, 9.653], [9.262, 3.897, 6.497], [3.867, 6.323, 8.326], [2.736, 9.018, 9.924], [5.434, 0.229, 7.753], [4.122, 8.143, 5.938], [0.464, 7.765, 10.176], [6.134, 4.733, 8.626], [9.126, 5.378, 7.139], [7.634, 10.082, 6.096], [3.843, 5.244, 7.132], [4.051, 2.389, 17.469], [5.569, 7.744, 21.098], [5.568, 10.468, 20.905], [9.202, 0.077, 15.082], [9.069, 7.744, 21.097], [7.321, 5.258, 22.859], [0.517, 7.856, 16.848], [8.33, 4.172, 16.99], [9.071, 10.467, 20.905], [0.318, 2.817, 22.909], [9.069, 3.965, 22.486], [9.162, 5.268, 18.534], [6.844, 3.012, 16.113], [3.818, 5.258, 22.86], [9.067, 2.493, 21.097], [3.786, 7.802, 17.691], [3.818, 8.066, 22.912], [7.318, 2.816, 22.915], [9.129, 0.058, 18.778], [10.435, 9.116, 15.476], [0.21, 9.232, 18.391], [9.07, 9.214, 22.488], [0.32, 8.066, 22.911], [0.32, 0.009, 22.862], [4.831, 3.066, 15.684], [1.877, 5.22, 18.795], [5.434, 9.026, 17.166], [2.365, 1.345, 17.226], [7.283, 6.152, 19.128], [7.501, 9.095, 18.715], [2.33, 9.004, 16.928], [0.318, 5.259, 22.86], [2.07, 3.964, 22.486], [7.199, 7.775, 17.31], [5.989, 3.469, 17.983], [5.501, 6.503, 17.224], [7.319, 0.007, 22.862], [3.749, 9.223, 19.072], [9.062, 6.888, 17.211], [9.071, 5.218, 20.902], [3.832, 6.464, 19.293], [2.07, 10.467, 20.905], [5.57, 5.218, 20.903], [5.57, 2.493, 21.099], [7.318, 1.061, 19.323], [5.57, 3.965, 22.486], [7.318, 6.629, 21.386], [3.528, 4.076, 18.408], [7.145, 2.784, 12.032], [0.263, 6.471, 19.263], [2.07, 2.492, 21.097], [5.658, 1.045, 17.152], [3.819, 2.817, 22.912], [3.819, 1.378, 21.388], [5.446, 5.163, 18.774], [7.32, 8.066, 22.913], [2.068, 5.218, 20.903], [2.069, 9.214, 22.487], [0.337, 4.119, 18.281], [2.158, 6.528, 17.313], [0.318, 6.628, 21.385], [5.57, 9.214, 22.488], [0.318, 1.378, 21.386], [2.069, 7.744, 21.095], [3.819, 0.008, 22.863], [4.026, 1.239, 19.242], [0.353, 1.114, 19.281], [2.004, 10.412, 18.6], [0.448, 6.459, 15.259], [7.318, 1.378, 21.388], [3.818, 6.629, 21.385], [5.658, 10.374, 18.847], [6.074, 10.326, 15.704], [3.027, 4.498, 10.973], [2.895, 8.765, 14.462], [1.414, 3.802, 14.226], [4.772, 4.774, 14.102], [9.13, 0.816, 16.986], [3.888, 1.76, 13.968], [7.279, 1.27, 15.14], [0.302, 2.363, 16.937], [3.131, 6.347, 14.283], [0.156, 1.476, 14.611], [8.945, 5.496, 15.199], [4.717, 10.181, 14.713], [7.554, 9.033, 15.707], [1.548, 5.708, 14.087]]}, "structure_after_r2SCAN": {"cell_angstrom": [10.5, 10.5, 28.0], "elements": "O Si Si O O O Si O O O O Si O Si Si O Si Si O O O Si Si O O O O O O O O O Si O O O Si Si O O O Si O O O O Si O Si O Si O O O O Si O O Si Si O O Si Si O O Si O Si O O O Hf O O Hf O O Hf O O O Hf Hf Hf O O Hf O O Hf O O Hf O O O Hf O O O O O O Hf Hf O O O O O O O O O O O Hf Hf O O O O O O Hf Hf O O Hf O O Hf Hf Hf O O O O Hf O Hf Hf Hf Ti Na Na O Na O Na O Na O O Na O O Ti", "tags": "110111100111101011111011101101111001010000000011000001100111110010010000122122112221122122111222111111122111211212221221112122122211222221111221111111111111111", "positions_angstrom": [[1.593, 2.631, 9.484], [1.743, 8.007, 9.201], [0.545, 3.571, 8.686], [0.881, 2.62, 11.982], [10.125, 4.284, 9.849], [7.26, 4.361, 14.242], [5.72, 2.43, 11.597], [4.433, 6.752, 5.099], [5.133, 9.379, 5.595], [8.594, 9.548, 10.439], [4.83, 5.453, 9.357], [8.681, 4.966, 10.255], [8.973, 10.438, 12.962], [8.955, 9.348, 6.735], [5.577, 9.93, 11.814], [5.259, 4.156, 5.155], [0.429, 7.681, 11.796], [8.447, 9.263, 12.044], [1.507, 8.865, 12.27], [5.442, 2.078, 9.981], [8.457, 5.079, 11.845], [8.358, 6.497, 7.989], [2.659, 9.597, 11.382], [9.502, 3.501, 13.542], [4.654, 3.445, 12.17], [4.256, 7.725, 7.536], [8.76, 6.437, 9.549], [1.012, 6.266, 12.263], [6.817, 6.023, 7.913], [5.582, 0.96, 12.315], [9.41, 7.948, 12.292], [6.825, 9.017, 12.323], [6.008, 0.736, 9.222], [9.848, 2.943, 7.712], [9.446, 10.3, 7.949], [4.066, 9.369, 12.154], [4.066, 5.213, 5.533], [1.062, 1.664, 10.718], [5.896, 3.523, 7.565], [5.955, 1.586, 5.64], [10.474, 4.151, 5.422], [6.244, 3.152, 6.019], [1.408, 8.662, 7.772], [2.59, 8.597, 5.532], [10.284, 9.016, 5.81], [8.441, 7.936, 7.309], [8.055, 3.885, 12.917], [10.193, 1.043, 10.141], [6.064, 0.06, 6.253], [7.864, 3.404, 5.833], [1.165, 8.214, 6.239], [2.559, 4.74, 5.085], [1.379, 4.453, 7.588], [7.603, 1.056, 9.138], [2.242, 0.641, 11.142], [1.242, 4.994, 6.037], [0.971, 6.608, 6.068], [2.479, 6.542, 9.099], [0.491, 2.852, 13.55], [8.971, 0.241, 9.43], [5.678, 9.976, 10.186], [7.324, 4.255, 9.641], [9.262, 3.897, 6.497], [3.867, 6.323, 8.326], [2.815, 8.966, 9.913], [5.434, 0.229, 7.753], [4.122, 8.143, 5.938], [0.474, 7.823, 10.156], [6.134, 4.733, 8.626], [9.126, 5.378, 7.139], [7.634, 10.082, 6.096], [3.843, 5.244, 7.132], [4.307, 2.615, 17.336], [5.85, 7.99, 20.909], [5.849, 10.713, 20.715], [9.432, 0.187, 14.947], [9.35, 7.989, 20.907], [7.602, 5.503, 22.67], [0.776, 8.016, 16.757], [8.573, 4.339, 16.868], [9.352, 10.712, 20.716], [0.599, 3.062, 22.72], [9.35, 4.21, 22.297], [9.431, 5.464, 18.365], [7.096, 3.112, 16.032], [4.099, 5.504, 22.67], [9.348, 2.738, 20.907], [4.062, 8.043, 17.538], [4.099, 8.312, 22.722], [7.6, 3.062, 22.726], [9.407, 0.29, 18.603], [10.67, 9.243, 15.357], [0.463, 9.453, 18.238], [9.351, 9.459, 22.299], [0.6, 8.311, 22.722], [0.601, 0.254, 22.673], [5.09, 3.241, 15.554], [2.151, 5.448, 18.612], [5.726, 9.237, 17.041], [2.64, 1.557, 17.04], [7.548, 6.4, 18.942], [7.793, 9.321, 18.551], [2.579, 9.216, 16.787], [0.599, 5.504, 22.67], [2.351, 4.209, 22.297], [7.466, 7.962, 17.19], [6.23, 3.664, 17.861], [5.765, 6.709, 17.038], [7.6, 0.252, 22.672], [4.023, 9.453, 18.911], [9.313, 7.077, 17.044], [9.352, 5.463, 20.713], [4.111, 6.699, 19.11], [2.351, 10.712, 20.715], [5.851, 5.464, 20.714], [5.851, 2.738, 20.91], [7.595, 1.304, 19.131], [5.851, 4.21, 22.297], [7.6, 6.874, 21.197], [3.795, 4.312, 18.239], [7.273, 2.813, 11.988], [0.54, 6.718, 19.044], [2.351, 2.738, 20.908], [5.951, 1.259, 16.971], [4.1, 3.062, 22.723], [4.1, 1.623, 21.198], [5.708, 5.385, 18.594], [7.601, 8.311, 22.724], [2.349, 5.463, 20.714], [2.35, 9.459, 22.298], [0.619, 4.362, 18.068], [2.457, 6.736, 17.121], [0.599, 6.874, 21.196], [5.851, 9.46, 22.299], [0.599, 1.623, 21.197], [2.35, 7.99, 20.906], [4.1, 0.253, 22.674], [4.305, 1.461, 19.062], [0.629, 1.355, 19.079], [2.273, 10.636, 18.423], [0.681, 6.595, 15.162], [7.599, 1.624, 21.199], [4.1, 6.874, 21.196], [5.958, 10.604, 18.678], [6.324, 10.484, 15.538], [3.043, 4.509, 11.049], [3.08, 8.893, 14.372], [1.591, 3.904, 14.108], [5.01, 4.951, 14.019], [9.345, 1.031, 16.796], [4.02, 1.916, 13.97], [7.5, 1.402, 14.942], [0.563, 2.547, 16.78], [3.317, 6.468, 14.054], [0.421, 1.537, 14.447], [9.127, 5.692, 15.04], [4.922, 10.285, 14.605], [7.816, 9.204, 15.56], [1.73, 5.812, 13.985]]}, "run_times": ["melt and quench of 2 cells with the learned potential PET-MAD, 64 runs (159 atoms): 2,550 to 6,234 s each on 4 vCPUs (AMD EPYC, Intel Xeon).", "r²SCAN relaxation, 128 runs (159 atoms): 99 to 938 s each on 16 vCPUs (AMD EPYC, Intel Xeon).", "HSE06 single point, 4 runs (159 atoms): 542 to 815 s each on 16 vCPUs (AMD EPYC, Intel Xeon)."]}